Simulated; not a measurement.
{"formula": "LaY2Co2", "space_group": "C2/c", "property": "magnetic ground state among collinear orders", "method": {"name": "r²SCAN", "program": "dft", "known_error": "On metals of V to Ni other than oxides and halides in our tests, it told rightly whether a magnet has a net moment or is an antiferromagnet in 82 of 96, made strong magnets' net moments 14% too large on average, and gave moments to 13 of 22 that have no magnetic order. Its competing phases and elements may have used any of our builds. Put on one zero, their energies agreed within 0.13 meV per atom in nine of ten, but about one magnetic run in fifty ended in another state."}, "notes": ["The moments are spins alone, and a site's is that within a sphere whose radius is about 0.4 of its atom's shortest bond.", "r²SCAN puts the magnetic metals Cr, Fe and Co too low in energy beside many of their compounds, so one that has been made can seem unstable, most of all where that element is among its competing phases.", "Plain r²SCAN's moments in the antiferromagnetic metals that we tested were about right where the measured ones are large, but 1 to 2 μB too high where those are about 2 μB or less. Plain r²SCAN also gives moments, small or large, to many metals that have no magnetic order."], "caution": "Some of these results are doubtful; see the notes after them.", "values": {"magnetic_order": "antiferromagnetic", "kind_of_order_is_decided_in_this_method": true, "net_moment_μB_per_formula_unit": 0.0, "site_moments_μB": {"Co": [1.13, -1.13]}, "list_of_orders": [{"order": "the ground state's order (spins opposed in none of the Co–Co pairs at 2.21 Å, all at 4.07 Å and none at 4.09 Å)", "energy_meV_per_magnetic_atom": -1.7}, {"order": "spins opposed in none of the Co–Co pairs at 2.21 Å, all at 4.07 Å and all at 4.09 Å", "energy_meV_per_magnetic_atom": -0.3}, {"order": "parallel spins", "energy_meV_per_magnetic_atom": 0}, {"order": "spins opposed in none of the Co–Co pairs at 2.21 Å, half at 4.07 Å and half at 4.09 Å", "energy_meV_per_magnetic_atom": 5.1}, {"order": "spins opposed in all of the Co–Co pairs at 2.21 Å, all at 4.07 Å and all at 4.09 Å (0.2 μB on Co)", "energy_meV_per_magnetic_atom": 54}]}, "structure": {"cell": {"a": 11.236, "b": 5.883, "c": 7.33, "beta": 100.43}, "sites": [["La", "4e", 0, 0.0864, 0.25], ["Y", "8f", 0.1625, 0.3889, 0.6529], ["Co", "8f", 0.1706, 0.1461, 0.0184]], "relaxed_in": "r²SCAN", "starting_structure": "a calculated one from the Alexandria database"}, "ground_state": {"method": "r²SCAN", "program": "dft", "energy_above_hull_meV_per_atom": 113}, "notes_on_the_results": {"notes": ["By their coarse meshes of k-points, the list's energies can be several meV off.", "Spins are parallel out to 2.22 Å, and opposed in all of the Co–Co pairs at 4.05 Å and in none at 4.16 Å. The spins form alternating (001) layers, 3.6 Å apart.", "This is the lowest state found from 13 collinear starts. The list's distances and energies, per Co, are from rougher runs with fewer k-points, on the structure relaxed from parallel spins. With the two compared states relaxed and with the full k-points, this state lies 6.1 meV per Co below parallel spins. The list leaves out further states, from +13.4 up."]}}